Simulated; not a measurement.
{"formula": "(VO)2F4·3H2O", "space_group": "C2/c", "property": "band gap", "method": {"name": "HSE06, without phonons or spin–orbit coupling", "program": "dft", "known_error": "In our tests on seven magnetic oxides of Ti or V, HSE06's gap was 0.9 to 2.2 eV wider than the measured one."}, "notes": ["Excitations within a partly filled d shell can absorb light far below this gap.", "Coordinates of k are in the reciprocal axes of the conventional cell.", "The remaining notes are on the crystal's structure and ground state.", "r²SCAN+U+rVV10 can choose the wrong magnetic order, or give one to a crystal that really has none.", "A U can give moments to a compound with one d electron that really has none, as it does the metal SrVO₃, and VO₂, whose ions really pair."], "values": {"band_gap_eV": 4.54, "gap_type": "indirect, but nearly direct", "valence_top_at": "zone-boundary point k = (1, 0, 0)", "conduction_bottom_at": "zone-boundary point k = (0.5, 0.5, 0)", "least_direct_gap_eV": 4.56, "least_direct_gap_at": "zone-boundary point k = (0.5, 0.5, 0)", "sizes_of_the_largest_moments_within_atomic_spheres_μB": {"V": 0.73, "O": 0.12}}, "structure": {"cell": {"a": 14.178, "b": 4.8, "c": 9.439, "beta": 103.13}, "sites": [["V", "8f", 0.1822, 0.1976, 0.1195], ["O", "4e", 0, 0.795, 0.25], ["O", "8f", 0.0956, 0.3474, 0.1704], ["O", "8f", 0.1031, 0.0642, 0.4743], ["H", "8f", 0.0433, 0.3326, 0.7141], ["H", "8f", 0.0633, -0.0187, 0.383], ["H", "8f", 0.1332, 0.2382, 0.4536], ["F", "8f", 0.1983, 0.4562, 0.9672], ["F", "8f", 0.2085, 0.1252, 0.7446]], "relaxed_in": "r²SCAN+U+rVV10 (U = 1 eV on V)", "starting_structure": "a measured one from the Crystallography Open Database"}, "ground_state": {"method": "r²SCAN+U+rVV10", "program": "dft", "energy_above_hull_meV_per_atom": 0, "band_gap_eV": 2.75, "magnetic_order": "antiferromagnetic"}, "notes_on_the_results": {"notes": ["The remaining notes are on the crystal's structure and ground state.", "Its volume ends 6% smaller than in the measured structure from which it began. The calculation leaves out thermal and zero-point expansion."]}, "run_times": {"this_property": ["HSE06 single point with band energies (34 atoms, 30 k-points, bands at 6 k-points, spin-polarised): 1.7 min on 16 vCPUs (AMD EPYC)."]}}